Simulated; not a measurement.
{"formula": "HfCr2Pt9", "space_group": "P4/mmm", "property": "magnetic ground state among collinear orders", "method": {"name": "r²SCAN", "program": "dft", "known_error": "On metals of V to Ni other than oxides and halides in our tests, it told rightly whether a magnet has a net moment or is an antiferromagnet in 82 of 96, made strong magnets' net moments 14% too large on average, and gave moments to 13 of 22 that have no magnetic order. Its competing phases and elements may have used any of our builds. Put on one zero, their energies agreed within 0.13 meV per atom in nine of ten, but about one magnetic run in fifty ended in another state."}, "notes": ["The moments are spins alone, and a site's is that within a sphere whose radius is about 0.4 of its atom's shortest bond.", "A label such as Pt1 counts that element's sites, in the structure's order.", "The values with spin–orbit coupling rest on a further run, with no atom moved and the spins started along c. All the others leave it out.", "The polarisation is averaged over about 0.1 eV.", "Moments that are too large can reverse the polarisation's sign, as they do in iron.", "r²SCAN puts the magnetic metals Cr, Fe and Co too low in energy beside many of their compounds, so one that has been made can seem unstable, most of all where that element is among its competing phases.", "In our tests r²SCAN made most magnetic metals' net moments too large, a few by over half. A weak moment can be several times too large, and even a large one may not be real."], "caution": "Some of these results are doubtful; see the notes after them.", "values": {"magnetic_order": "ferromagnetic", "kind_of_order_is_decided_in_this_method": false, "net_moment_μB_per_formula_unit": 6.05, "magnetisation_T": 0.39, "site_moments_μB": {"Cr": 3.17, "Pt1": -0.04, "Pt2": -0.07, "Pt3": -0.08}, "spin_polarisation_at_fermi_level_percent": 44, "with_spin_orbit": {"sizes_of_spin_moments_μB": {"Cr": 3.16}, "net_spin_moment_μB_per_formula_unit": 6.0}, "without_it_on_the_same_k_points": {"sizes_of_spin_moments_μB": {"Cr": 3.16}, "net_spin_moment_μB_per_formula_unit": 5.91}, "list_of_orders": [{"order": "parallel spins", "energy_meV_per_magnetic_atom": 0}, {"order": "spins opposed in none of the Cr–Cr pairs at 3.75 Å, none at 3.94 Å and all at 8.05 Å", "energy_meV_per_magnetic_atom": 0.9}, {"order": "spins opposed in none of the Cr–Cr pairs at 3.75 Å, 1/4 at 3.94 Å and none at 8.05 Å", "energy_meV_per_magnetic_atom": 36}, {"order": "spins opposed in all of the Cr–Cr pairs at 3.75 Å, all at 3.94 Å and all at 8.05 Å", "energy_meV_per_magnetic_atom": 76}]}, "structure": {"cell": {"a": 3.94, "c": 11.798}, "sites": [["Hf", "1a", 0, 0, 0], ["Cr", "2g", 0, 0, 0.3411], ["Pt", "1c", 0.5, 0.5, 0], ["Pt", "2e", 0, 0.5, 0.5], ["Pt", "2h", 0.5, 0.5, 0.335], ["Pt", "4i", 0, 0.5, 0.1704]], "relaxed_in": "r²SCAN", "starting_structure": "a guess, made by putting other elements into another crystal's structure, and relaxing or resizing it with learned potentials"}, "ground_state": {"method": "r²SCAN", "program": "dft", "energy_above_hull_meV_per_atom": 1}, "notes_on_the_results": {"notes": ["By their coarse meshes of k-points, the list's energies can be several meV off.", "The magnetic order is undecided, since the lowest states are too close to rank with confidence. One of them has opposed spins and no net moment, and the values are for another.", "This is the lowest state found from 13 collinear starts. The list's distances and energies, per Cr, are from rougher runs with fewer k-points, on the structure relaxed from parallel spins. With the full k-points, and relaxed only where that promised a gain, the best other state lies 1.9 meV per Cr higher. The list leaves out further states, from +92 up."]}}